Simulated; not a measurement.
{"formula": "SrIn6", "space_group": "P4/nbm", "property": "phonon-limited electrical resistivity", "method": {"name": "An attempt at harmonic phonons and their coupling to the electrons by linear response in r²SCAN, without spin–orbit coupling, and then at the Boltzmann equation, whose result our own script scales to the converged plasma energy", "program": "dft", "known_error": "In our tests, several metals that have been made had an imaginary phonon in PBEsol, and of the 48 that didn't, three had one in r²SCAN."}, "notes": ["The DFT code relaxed the crystal again in r²SCAN, where its volume is the same. Linear response gave its harmonic phonons and their coupling to the electrons, on a mesh that stands for a supercell 13 Å wide. The electrons' smearing of 0.4 eV, with which the phonons were calculated, can hide a weak charge-density wave. For the sums over the Fermi surface, the phonons and their coupling were interpolated onto a much denser mesh."], "caution": "Some of these results are doubtful; see the notes after them.", "values": {"resistivity_300K_microohm_cm": null}, "structure": {"origin_choice": 2, "cell": {"a": 6.746, "c": 8.718}, "sites": [["Sr", "2c", 0.75, 0.25, 0], ["In", "4g", 0.25, 0.25, 0.163], ["In", "8m", 0.0698, 0.9302, 0.3534]], "relaxed_in": "r²SCAN", "starting_structure": "a calculated one from the Alexandria database"}, "ground_state": {"method": "r²SCAN", "program": "dft", "energy_above_hull_meV_per_atom": 0, "magnetic_order": "none"}, "notes_on_the_results": {"notes": ["No value is given. Its phonons are real at the calculated wavevectors but come out imaginary between them, as they do in a crystal that is nearly unstable, or on a mesh that is too coarse. There were 2 runs, in which the phonons' mesh, the k-points and the Fermi surface's mesh stood for supercells of the following widths. At 13, 39 and 103 Å, a calculated phonon was imaginary, at 0.8i meV. At 13, 52 and 103 Å, some phonons came out imaginary between the calculated wavevectors, and λ was 1.37. No larger mesh was tried, by our limits on a calculation's memory and time.", "The run's numbers follow all the same. They may be far off.", "By the Boltzmann equation, phonons give a perfect crystal 93.3 μΩ cm at 300 K, as the inverse of its mean conductivity. It is 77.5 in the plane of a and b, and 157 along c.", "Carriers, in r²SCAN: a plasma energy of 3.78 eV, 0.40 states per eV per atom at the Fermi level, and a root mean square speed of 0.62 × 10⁶ m/s. The plasma energy is a root mean square over directions. It is 4.10 in the plane of a and b, and 3.04 along c. The density of states is averaged over much less than 0.1 eV, and a mean over that range differs from it.", "Scattering: λ = 1.37, and λ_tr = 1.27 with each collision counted by how much it turns the current. Half of λ_tr comes from phonons under 3.7 meV. Phonons this soft may be real, or too soft. In our test, r²SCAN gave Cd such phonons, and two to three times its measured resistivity. The lifetime, by Drude's formula, is 3.67 fs.", "In μΩ cm, the resistivity is 1207 λ_tr over the square of the plasma energy in eV, times 0.99 for how fully 300 K excites the phonons, and times 0.88 for the rest: the current favours the states that scatter least, and the bands change within kT of the Fermi level. With only the temperature and the phonons' excitation changed, as in Ziman's formula, it rises by 0.337% per K at 300 K, and falls to 22.4 μΩ cm at 77 K, where that formula errs high. Half of the resistivity at 77 K comes from phonons under 3.5 meV.", "The mean free path, weighted by the current, is 3.18 nm. A square wire 8 nm wide along a, the best of three directions at right angles, would have 96.0 μΩ cm, if its walls scatter every electron diffusely. Wires in other directions may differ: in our two tests on cubic metals, they gave up to 7% more in NiAl, and about twice as much in ReO₃.", "By Drude's formula, the resistivity is scaled from the plasma energy on the Fermi surface's mesh to the converged one. The mean free path isn't scaled, and its change with the mesh isn't given. With an eighth of the points on the mesh for the Fermi surface, the resistivity comes out 2% lower, and changes by up to 3% along single directions, and the wire's differs by 1%. The full mesh's density of states is within 3% of the converged one. These numbers are from the run at 13, 52 and 103 Å. At q = (0, 0, 0.5), q = (0.5, 0, 0) and q = (0.5, 0.5, 0.5) in the reciprocal axes of the cell that is given, where a distortion would double the primitive cell, the phonons are merely interpolated, so an instability there could be missed. The usual correction of the interpolated phonons, from a finer mesh of k-points, couldn't be had, so they are interpolated plainly, which can put λ a fifth or more off.", "Its λ is over 1.3, and one so large is often overstated. In our test, three compounds with one got about two to four times the λ that measurements give. The resistivity rises with λ."]}, "run_times": {"this_property": ["r²SCAN single point, 2 runs (14 atoms): 11 s (36 k-points) and 25 s (216 k-points) on 4 vCPUs (Intel Xeon).", "r²SCAN relaxation (14 atoms, 96 k-points, 2 steps): 12 s on 16 vCPUs (Intel Xeon).", "r²SCAN DFPT electron–phonon coupling with its ground state, Boltzmann resistivity and Eliashberg equations, completed despite an imaginary phonon (14 atoms, 108 k-points, 4-point q-mesh, 2,048-point fine k- and q-mesh): 1.9 h on 60 vCPUs (Intel Xeon).", "r²SCAN DFPT electron–phonon coupling with its ground state, Boltzmann resistivity and Eliashberg equations (14 atoms, 256 k-points, 4-point q-mesh, 2,048-point fine k- and q-mesh): 1.8 h on 60 vCPUs (Intel Xeon).", "Together these used 225 vCPU-hours."]}}